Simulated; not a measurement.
{"series": "Short-range repulsion between Na and another atom", "what_changes": "the other atom's element", "about": "These values are gathered from the members' own records, and the series may have further members that aren't given here. A pair of members is compared in the methods that have both. The methods disagree on it if two put it in opposite orders, each by more than any stated margin, and it's otherwise too close to tell if one is within that margin. Signs are counted likewise. A percentage is null where the mean size is within the margin. Agreement between methods doesn't show that they're right.", "quantities": [{"quantity": "the closest approach at 10 eV, in Å", "methods_and_checks": [{"for": ["H", "He", "Li", "Be", "B", "C", "N", "O", "F", "Ne", "Na", "Mg", "Al", "Si", "P", "S", "Cl", "Ar", "K", "Ca", "Sc", "Ti", "V", "Cr", "Mn", "Fe", "Co", "Ni", "Cu", "Zn", "Ga", "Ge", "As", "Se", "Br", "Kr", "Rb", "Sr", "Y", "Zr", "Nb", "Mo", "Ru", "Rh", "Pd", "Ag", "Cd", "In", "Sn", "Sb", "Te", "I", "Xe", "Cs", "Ba", "La", "Lu", "Hf", "Ta", "W", "Re", "Os", "Ir", "Pt", "Au", "Hg", "Tl", "Pb", "Bi"], "about": "All-electron calculations in PySCF, spin-unrestricted, with scalar relativity (spin-free X2C), Gaussian nuclei, density fitting and no spin–orbit coupling. The basis is Dyall's uncontracted all-electron triple-zeta one, to which we added even-tempered diffuse functions, and d and f functions in its gaps. It has no counterpoise correction. Of the functionals, r²SCAN is the main one, and only ωB97M-V has a term for dispersion. At each distance r²SCAN searched the spins and the numbers of filled σ, π, δ and φ orbitals, in the like double-zeta basis, with real orbitals and the symmetry C2v. It moved one electron at a time, tried the neighbouring distances' configurations and orbitals, and tried opposite spins on the two atoms. The other methods ranked up to twelve of its configurations within 2 eV of its lowest, in that basis. Its own lowest few and each of theirs were then run in the triple-zeta basis, where each method gives its lowest. They all start from r²SCAN's orbitals, so they can miss a state that it puts higher or lacks, as where Hartree–Fock would part the two spins further, or slide into another of the same symmetry. No solution's stability was tested, so one may be a saddle point, and too high. For each free atom, up to eight within 2 eV were run in every method. A d-block atom was also run from every high-spin filling of its s and d orbitals, and of their hybrids. Under about 100 eV, Hartree–Fock then made a like search of its own for the pair, and gives the lower of its two results. MP2 and CCSD(T) weren't run on that search's states. The turning point of a head-on collision with that energy in the centre-of-mass frame, by interpolating each method's energies. MP2 and CCSD(T) freeze the inner shells of heavy pairs. Hartree–Fock has no correlation, so it's also tallied apart. Pairs of noble gases missed our check against 26 curves of 14 pairs, which were fitted to the scattering of fast beams between 1954 and 1974, and mostly come from one review (Leonas, Sov. Phys. Usp. 15, 266 (1973)). At the middles of those curves, from 0.4 to 78 eV, r²SCAN's closest approach is off by a mean 5.4% (the mark was 5%, the signed mean is +3.7% and the worst 13%), CCSD(T)'s by 5.4% and the ZBL formula's by 9.7%. In its changes between pairs, of a mean 0.61 Å, r²SCAN is off by 21% (the mark was a third), with the right sign in 219 of the 222 over 0.1 Å. Other pairs are unchecked."}, {"for": ["Tc"], "about": "All-electron calculations in PySCF, spin-unrestricted, with scalar relativity (spin-free X2C), Gaussian nuclei, density fitting and no spin–orbit coupling. The basis is Dyall's uncontracted all-electron triple-zeta one, to which we added even-tempered diffuse functions, and d and f functions in its gaps. It has no counterpoise correction. Of the functionals, r²SCAN is the main one, and only ωB97M-V has a term for dispersion. At each distance r²SCAN searched the spins and the numbers of filled σ, π, δ and φ orbitals, in the like double-zeta basis, with real orbitals and the symmetry C2v. It moved one electron at a time, tried the neighbouring distances' configurations and orbitals, and tried opposite spins on the two atoms. The other methods ranked up to twelve of its configurations within 2 eV of its lowest, in that basis. Its own lowest few and each of theirs were then run in the triple-zeta basis, where each method gives its lowest. They all start from r²SCAN's orbitals, so they can miss a state that it puts higher or lacks, as where Hartree–Fock would part the two spins further, or slide into another of the same symmetry. No solution's stability was tested, so one may be a saddle point, and too high. For each free atom, up to eight within 2 eV were run in every method. A d-block atom was also run from every high-spin filling of its s and d orbitals, and of their hybrids. Under about 100 eV, Hartree–Fock then made a like search of its own for the pair, and gives the lower of its two results. MP2 and CCSD(T) weren't run on that search's states. Since r²SCAN doesn't keep Tc's d⁵s², every method, with MP2 and CCSD(T), was also run under about 15 eV from the free atoms' Hartree–Fock orbitals, with Tc in that state and any spins opposed, and gives its lowest result. The turning point of a head-on collision with that energy in the centre-of-mass frame, by interpolating each method's energies. MP2 and CCSD(T) freeze the inner shells of heavy pairs. Hartree–Fock has no correlation, so it's also tallied apart. Pairs of noble gases missed our check against 26 curves of 14 pairs, which were fitted to the scattering of fast beams between 1954 and 1974, and mostly come from one review (Leonas, Sov. Phys. Usp. 15, 266 (1973)). At the middles of those curves, from 0.4 to 78 eV, r²SCAN's closest approach is off by a mean 5.4% (the mark was 5%, the signed mean is +3.7% and the worst 13%), CCSD(T)'s by 5.4% and the ZBL formula's by 9.7%. In its changes between pairs, of a mean 0.61 Å, r²SCAN is off by 21% (the mark was a third), with the right sign in 219 of the 222 over 0.1 Å. Other pairs are unchecked."}], "members": [{"member": "H", "r²SCAN": 0.797, "LDA": 0.775, "PBE0": 0.795, "ωB97M-V": 0.788, "Hartree–Fock": 0.833, "MP2": 0.8, "CCSD(T)": 0.793}, {"member": "He", "r²SCAN": 1.008, "LDA": 0.997, "PBE0": 1.006, "ωB97M-V": 1.008, "Hartree–Fock": 1.013, "MP2": 1.008, "CCSD(T)": 1.008}, {"member": "Li", "r²SCAN": 1.047, "LDA": 1.029, "PBE0": 1.045, "ωB97M-V": 1.039, "Hartree–Fock": 1.069, "MP2": 1.046, "CCSD(T)": 1.037}, {"member": "Be", "r²SCAN": 1.143, "LDA": 1.126, "PBE0": 1.147, "ωB97M-V": 1.156, "Hartree–Fock": 1.175, "MP2": 1.157, "CCSD(T)": 1.155}, {"member": "B", "r²SCAN": 1.151, "LDA": 1.131, "PBE0": 1.156, "ωB97M-V": 1.16, "Hartree–Fock": 1.189, "MP2": 1.165, "CCSD(T)": 1.167}, {"member": "C", "r²SCAN": 1.177, "LDA": 1.149, "PBE0": 1.177, "ωB97M-V": 1.175, "Hartree–Fock": 1.232, "MP2": 1.186, "CCSD(T)": 1.186}, {"member": "N", "r²SCAN": 1.194, "LDA": 1.157, "PBE0": 1.19, "ωB97M-V": 1.181, "Hartree–Fock": 1.273, "MP2": 1.196, "CCSD(T)": 1.194}, {"member": "O", "r²SCAN": 1.168, "LDA": 1.142, "PBE0": 1.17, "ωB97M-V": 1.169, "Hartree–Fock": 1.214, "MP2": 1.174, "CCSD(T)": 1.174}, {"member": "F", "r²SCAN": 1.171, "LDA": 1.15, "PBE0": 1.172, "ωB97M-V": 1.17, "Hartree–Fock": 1.203, "MP2": 1.168, "CCSD(T)": 1.171}, {"member": "Ne", "r²SCAN": 1.257, "LDA": 1.244, "PBE0": 1.256, "ωB97M-V": 1.258, "Hartree–Fock": 1.26, "MP2": 1.257, "CCSD(T)": 1.256}, {"member": "Na", "r²SCAN": 1.268, "LDA": 1.249, "PBE0": 1.267, "ωB97M-V": 1.264, "Hartree–Fock": 1.29, "MP2": 1.268, "CCSD(T)": 1.263}, {"member": "Mg", "r²SCAN": 1.346, "LDA": 1.334, "PBE0": 1.351, "ωB97M-V": 1.361, "Hartree–Fock": 1.371, "MP2": 1.358, "CCSD(T)": 1.353}, {"member": "Al", "r²SCAN": 1.359, "LDA": 1.347, "PBE0": 1.366, "ωB97M-V": 1.372, "Hartree–Fock": 1.389, "MP2": 1.372, "CCSD(T)": 1.368}, {"member": "Si", "r²SCAN": 1.385, "LDA": 1.365, "PBE0": 1.389, "ωB97M-V": 1.389, "Hartree–Fock": 1.423, "MP2": 1.392, "CCSD(T)": 1.392}, {"member": "P", "r²SCAN": 1.408, "LDA": 1.373, "PBE0": 1.407, "ωB97M-V": 1.393, "Hartree–Fock": 1.473, "MP2": 1.415, "CCSD(T)": 1.409}, {"member": "S", "r²SCAN": 1.383, "LDA": 1.357, "PBE0": 1.384, "ωB97M-V": 1.381, "Hartree–Fock": 1.429, "MP2": 1.388, "CCSD(T)": 1.389}, {"member": "Cl", "r²SCAN": 1.395, "LDA": 1.371, "PBE0": 1.394, "ωB97M-V": 1.392, "Hartree–Fock": 1.432, "MP2": 1.393, "CCSD(T)": 1.396}, {"member": "Ar", "r²SCAN": 1.51, "LDA": 1.489, "PBE0": 1.508, "ωB97M-V": 1.511, "Hartree–Fock": 1.525, "MP2": 1.509, "CCSD(T)": 1.509}, {"member": "K", "r²SCAN": 1.504, "LDA": 1.477, "PBE0": 1.501, "ωB97M-V": 1.498, "Hartree–Fock": 1.538, "MP2": 1.502, "CCSD(T)": 1.498}, {"member": "Ca", "r²SCAN": 1.519, "LDA": 1.499, "PBE0": 1.528, "ωB97M-V": 1.538, "Hartree–Fock": 1.567, "MP2": 1.546, "CCSD(T)": 1.541}, {"member": "Sc", "r²SCAN": 1.469, "LDA": 1.445, "PBE0": 1.475, "ωB97M-V": 1.482, "Hartree–Fock": 1.528, "MP2": 1.491, "CCSD(T)": 1.485}, {"member": "Ti", "r²SCAN": 1.43, "LDA": 1.401, "PBE0": 1.431, "ωB97M-V": 1.438, "Hartree–Fock": 1.484, "MP2": 1.445, "CCSD(T)": 1.443}, {"member": "V", "r²SCAN": 1.404, "LDA": 1.376, "PBE0": 1.405, "ωB97M-V": 1.403, "Hartree–Fock": 1.45, "MP2": 1.406, "CCSD(T)": 1.404}, {"member": "Cr", "r²SCAN": 1.419, "LDA": 1.393, "PBE0": 1.421, "ωB97M-V": 1.413, "Hartree–Fock": 1.45, "MP2": 1.423, "CCSD(T)": 1.412}, {"member": "Mn", "r²SCAN": 1.424, "LDA": 1.39, "PBE0": 1.432, "ωB97M-V": 1.436, "Hartree–Fock": 1.495, "MP2": 1.449, "CCSD(T)": 1.451}, {"member": "Fe", "r²SCAN": 1.375, "LDA": 1.339, "PBE0": 1.382, "ωB97M-V": 1.383, "Hartree–Fock": 1.466, "MP2": 1.381, "CCSD(T)": 1.386}, {"member": "Co", "r²SCAN": 1.337, "LDA": 1.304, "PBE0": 1.347, "ωB97M-V": 1.35, "Hartree–Fock": 1.43, "MP2": 1.347, "CCSD(T)": 1.349}, {"member": "Ni", "r²SCAN": 1.313, "LDA": 1.282, "PBE0": 1.319, "ωB97M-V": 1.322, "Hartree–Fock": 1.406, "MP2": 1.323, "CCSD(T)": 1.315}, {"member": "Cu", "r²SCAN": 1.326, "LDA": 1.306, "PBE0": 1.333, "ωB97M-V": 1.332, "Hartree–Fock": 1.369, "MP2": 1.334, "CCSD(T)": 1.328}, {"member": "Zn", "r²SCAN": 1.421, "LDA": 1.408, "PBE0": 1.43, "ωB97M-V": 1.432, "Hartree–Fock": 1.447, "MP2": 1.432, "CCSD(T)": 1.43}, {"member": "Ga", "r²SCAN": 1.421, "LDA": 1.408, "PBE0": 1.431, "ωB97M-V": 1.433, "Hartree–Fock": 1.451, "MP2": 1.432, "CCSD(T)": 1.431}, {"member": "Ge", "r²SCAN": 1.441, "LDA": 1.424, "PBE0": 1.448, "ωB97M-V": 1.451, "Hartree–Fock": 1.476, "MP2": 1.447, "CCSD(T)": 1.449}, {"member": "As", "r²SCAN": 1.472, "LDA": 1.44, "PBE0": 1.475, "ωB97M-V": 1.467, "Hartree–Fock": 1.534, "MP2": 1.48, "CCSD(T)": 1.474}, {"member": "Se", "r²SCAN": 1.457, "LDA": 1.432, "PBE0": 1.459, "ωB97M-V": 1.459, "Hartree–Fock": 1.502, "MP2": 1.461, "CCSD(T)": 1.463}, {"member": "Br", "r²SCAN": 1.474, "LDA": 1.45, "PBE0": 1.474, "ωB97M-V": 1.473, "Hartree–Fock": 1.511, "MP2": 1.472, "CCSD(T)": 1.476}, {"member": "Kr", "r²SCAN": 1.602, "LDA": 1.58, "PBE0": 1.6, "ωB97M-V": 1.603, "Hartree–Fock": 1.621, "MP2": 1.601, "CCSD(T)": 1.602}, {"member": "Rb", "r²SCAN": 1.606, "LDA": 1.576, "PBE0": 1.602, "ωB97M-V": 1.598, "Hartree–Fock": 1.642, "MP2": 1.602, "CCSD(T)": 1.6}, {"member": "Sr", "r²SCAN": 1.634, "LDA": 1.615, "PBE0": 1.64, "ωB97M-V": 1.651, "Hartree–Fock": 1.674, "MP2": 1.653, "CCSD(T)": 1.651}, {"member": "Y", "r²SCAN": 1.593, "LDA": 1.569, "PBE0": 1.596, "ωB97M-V": 1.603, "Hartree–Fock": 1.638, "MP2": 1.614, "CCSD(T)": 1.606}, {"member": "Zr", "r²SCAN": 1.558, "LDA": 1.528, "PBE0": 1.555, "ωB97M-V": 1.561, "Hartree–Fock": 1.597, "MP2": 1.568, "CCSD(T)": 1.566}, {"member": "Nb", "r²SCAN": 1.536, "LDA": 1.506, "PBE0": 1.535, "ωB97M-V": 1.53, "Hartree–Fock": 1.574, "MP2": 1.536, "CCSD(T)": 1.528}, {"member": "Mo", "r²SCAN": 1.567, "LDA": 1.529, "PBE0": 1.565, "ωB97M-V": 1.555, "Hartree–Fock": 1.603, "MP2": 1.567, "CCSD(T)": 1.557}, {"member": "Tc", "r²SCAN": 1.522, "LDA": 1.48, "PBE0": 1.518, "ωB97M-V": 1.514, "Hartree–Fock": 1.592, "MP2": 1.534, "CCSD(T)": 1.528}, {"member": "Ru", "r²SCAN": 1.484, "LDA": 1.446, "PBE0": 1.488, "ωB97M-V": 1.478, "Hartree–Fock": 1.55, "MP2": 1.484, "CCSD(T)": 1.482}, {"member": "Rh", "r²SCAN": 1.455, "LDA": 1.416, "PBE0": 1.459, "ωB97M-V": 1.452, "Hartree–Fock": 1.522, "MP2": 1.445, "CCSD(T)": 1.451}, {"member": "Pd", "r²SCAN": 1.454, "LDA": 1.436, "PBE0": 1.464, "ωB97M-V": 1.473, "Hartree–Fock": 1.495, "MP2": 1.466, "CCSD(T)": 1.462}, {"member": "Ag", "r²SCAN": 1.482, "LDA": 1.46, "PBE0": 1.487, "ωB97M-V": 1.487, "Hartree–Fock": 1.521, "MP2": 1.481, "CCSD(T)": 1.481}, {"member": "Cd", "r²SCAN": 1.559, "LDA": 1.542, "PBE0": 1.564, "ωB97M-V": 1.566, "Hartree–Fock": 1.584, "MP2": 1.563, "CCSD(T)": 1.564}, {"member": "In", "r²SCAN": 1.553, "LDA": 1.539, "PBE0": 1.561, "ωB97M-V": 1.561, "Hartree–Fock": 1.581, "MP2": 1.56, "CCSD(T)": 1.56}, {"member": "Sn", "r²SCAN": 1.559, "LDA": 1.542, "PBE0": 1.565, "ωB97M-V": 1.569, "Hartree–Fock": 1.591, "MP2": 1.56, "CCSD(T)": 1.563}, {"member": "Sb", "r²SCAN": 1.597, "LDA": 1.565, "PBE0": 1.6, "ωB97M-V": 1.592, "Hartree–Fock": 1.646, "MP2": 1.603, "CCSD(T)": 1.597}, {"member": "Te", "r²SCAN": 1.576, "LDA": 1.55, "PBE0": 1.578, "ωB97M-V": 1.577, "Hartree–Fock": 1.619, "MP2": 1.577, "CCSD(T)": 1.579}, {"member": "I", "r²SCAN": 1.588, "LDA": 1.562, "PBE0": 1.587, "ωB97M-V": 1.587, "Hartree–Fock": 1.625, "MP2": 1.583, "CCSD(T)": 1.587}, {"member": "Xe", "r²SCAN": 1.726, "LDA": 1.7, "PBE0": 1.723, "ωB97M-V": 1.726, "Hartree–Fock": 1.748, "MP2": 1.722, "CCSD(T)": 1.723}, {"member": "Cs", "r²SCAN": 1.734, "LDA": 1.7, "PBE0": 1.729, "ωB97M-V": 1.725, "Hartree–Fock": 1.775, "MP2": 1.726, "CCSD(T)": 1.725}, {"member": "Ba", "r²SCAN": 1.735, "LDA": 1.716, "PBE0": 1.742, "ωB97M-V": 1.751, "Hartree–Fock": 1.787, "MP2": 1.766, "CCSD(T)": 1.754}, {"member": "La", "r²SCAN": 1.701, "LDA": 1.671, "PBE0": 1.701, "ωB97M-V": 1.702, "Hartree–Fock": 1.747, "MP2": 1.712, "CCSD(T)": 1.707}, {"member": "Lu", "r²SCAN": 1.587, "LDA": 1.566, "PBE0": 1.596, "ωB97M-V": 1.603, "Hartree–Fock": 1.63, "MP2": 1.611, "CCSD(T)": 1.6}, {"member": "Hf", "r²SCAN": 1.568, "LDA": 1.547, "PBE0": 1.577, "ωB97M-V": 1.583, "Hartree–Fock": 1.618, "MP2": 1.584, "CCSD(T)": 1.581}, {"member": "Ta", "r²SCAN": 1.548, "LDA": 1.524, "PBE0": 1.553, "ωB97M-V": 1.561, "Hartree–Fock": 1.591, "MP2": 1.557, "CCSD(T)": 1.558}, {"member": "W", "r²SCAN": 1.576, "LDA": 1.539, "PBE0": 1.577, "ωB97M-V": 1.567, "Hartree–Fock": 1.617, "MP2": 1.576, "CCSD(T)": 1.567}, {"member": "Re", "r²SCAN": 1.569, "LDA": 1.532, "PBE0": 1.576, "ωB97M-V": 1.579, "Hartree–Fock": 1.649, "MP2": 1.582, "CCSD(T)": 1.579}, {"member": "Os", "r²SCAN": 1.525, "LDA": 1.49, "PBE0": 1.531, "ωB97M-V": 1.534, "Hartree–Fock": 1.594, "MP2": 1.537, "CCSD(T)": 1.539}, {"member": "Ir", "r²SCAN": 1.497, "LDA": 1.459, "PBE0": 1.5, "ωB97M-V": 1.501, "Hartree–Fock": 1.56, "MP2": 1.494, "CCSD(T)": 1.501}, {"member": "Pt", "r²SCAN": 1.483, "LDA": 1.461, "PBE0": 1.491, "ωB97M-V": 1.493, "Hartree–Fock": 1.534, "MP2": 1.485, "CCSD(T)": 1.488}, {"member": "Au", "r²SCAN": 1.52, "LDA": 1.499, "PBE0": 1.526, "ωB97M-V": 1.529, "Hartree–Fock": 1.564, "MP2": 1.52, "CCSD(T)": 1.522}, {"member": "Hg", "r²SCAN": 1.616, "LDA": 1.598, "PBE0": 1.62, "ωB97M-V": 1.621, "Hartree–Fock": 1.638, "MP2": 1.619, "CCSD(T)": 1.621}, {"member": "Tl", "r²SCAN": 1.613, "LDA": 1.597, "PBE0": 1.62, "ωB97M-V": 1.619, "Hartree–Fock": 1.639, "MP2": 1.617, "CCSD(T)": 1.619}, {"member": "Pb", "r²SCAN": 1.612, "LDA": 1.595, "PBE0": 1.618, "ωB97M-V": 1.62, "Hartree–Fock": 1.641, "MP2": 1.612, "CCSD(T)": 1.616}, {"member": "Bi", "r²SCAN": 1.649, "LDA": 1.618, "PBE0": 1.651, "ωB97M-V": 1.644, "Hartree–Fock": 1.696, "MP2": 1.653, "CCSD(T)": 1.649}], "agreement": {"margin": 0.005, "all methods but Hartree–Fock": {"on_each_member's_sign": {"agree": 70, "disagree": 0}, "on_each_pair's_order": {"agree": 2287, "disagree": 39, "too_close_to_tell": 89}}, "all methods": {"on_each_member's_sign": {"agree": 70, "disagree": 0}, "on_each_pair's_order": {"agree": 2223, "disagree": 97, "too_close_to_tell": 95}}, "LDA against r²SCAN": {"on_each_member's_sign": {"agree": 70, "disagree": 0}, "on_each_pair's_order": {"agree": 2330, "disagree": 13, "too_close_to_tell": 72}, "mean_difference": -0.0249, "mean_absolute_difference_as_percent_of_the_mean_size": 1.7, "mean_absolute_difference_in_changes_between_members_as_percent_of_their_mean_size": 4.7}, "PBE0 against r²SCAN": {"on_each_member's_sign": {"agree": 70, "disagree": 0}, "on_each_pair's_order": {"agree": 2349, "disagree": 0, "too_close_to_tell": 66}, "mean_difference": 0.00299, "mean_absolute_difference_as_percent_of_the_mean_size": 0.3, "mean_absolute_difference_in_changes_between_members_as_percent_of_their_mean_size": 2.5}, "ωB97M-V against r²SCAN": {"on_each_member's_sign": {"agree": 70, "disagree": 0}, "on_each_pair's_order": {"agree": 2328, "disagree": 12, "too_close_to_tell": 75}, "mean_difference": 0.00336, "mean_absolute_difference_as_percent_of_the_mean_size": 0.5, "mean_absolute_difference_in_changes_between_members_as_percent_of_their_mean_size": 5.1}, "MP2 against r²SCAN": {"on_each_member's_sign": {"agree": 70, "disagree": 0}, "on_each_pair's_order": {"agree": 2330, "disagree": 13, "too_close_to_tell": 72}, "mean_difference": 0.00623, "mean_absolute_difference_as_percent_of_the_mean_size": 0.5, "mean_absolute_difference_in_changes_between_members_as_percent_of_their_mean_size": 4.9}, "CCSD(T) against r²SCAN": {"on_each_member's_sign": {"agree": 70, "disagree": 0}, "on_each_pair's_order": {"agree": 2333, "disagree": 9, "too_close_to_tell": 73}, "mean_difference": 0.00444, "mean_absolute_difference_as_percent_of_the_mean_size": 0.5, "mean_absolute_difference_in_changes_between_members_as_percent_of_their_mean_size": 4.6}, "Hartree–Fock against r²SCAN": {"on_each_member's_sign": {"agree": 70, "disagree": 0}, "on_each_pair's_order": {"agree": 2281, "disagree": 51, "too_close_to_tell": 83}, "mean_difference": 0.0435, "mean_absolute_difference_as_percent_of_the_mean_size": 3.0, "mean_absolute_difference_in_changes_between_members_as_percent_of_their_mean_size": 10.8}}}, {"quantity": "the closest approach at 100 eV, in Å", "methods_and_checks": [{"for": ["H", "He", "Li", "Be", "B", "C", "N", "O", "F", "Ne", "Na", "Mg", "Al", "Si", "P", "S", "Cl", "Ar", "K", "Ca", "Sc", "Ti", "V", "Cr", "Mn", "Fe", "Co", "Ni", "Cu", "Zn", "Ga", "Ge", "As", "Se", "Br", "Kr", "Rb", "Sr", "Y", "Zr", "Nb", "Mo", "Ru", "Rh", "Pd", "Ag", "Cd", "In", "Sn", "Sb", "Te", "I", "Xe", "Cs", "Ba", "La", "Lu", "Hf", "Ta", "W", "Re", "Os", "Ir", "Pt", "Au", "Hg", "Tl", "Pb", "Bi"], "about": "All-electron calculations in PySCF, spin-unrestricted, with scalar relativity (spin-free X2C), Gaussian nuclei, density fitting and no spin–orbit coupling. The basis is Dyall's uncontracted all-electron triple-zeta one, to which we added even-tempered diffuse functions, and d and f functions in its gaps. It has no counterpoise correction. Of the functionals, r²SCAN is the main one, and only ωB97M-V has a term for dispersion. At each distance r²SCAN searched the spins and the numbers of filled σ, π, δ and φ orbitals, in the like double-zeta basis, with real orbitals and the symmetry C2v. It moved one electron at a time, tried the neighbouring distances' configurations and orbitals, and tried opposite spins on the two atoms. The other methods ranked up to twelve of its configurations within 2 eV of its lowest, in that basis. Its own lowest few and each of theirs were then run in the triple-zeta basis, where each method gives its lowest. They all start from r²SCAN's orbitals, so they can miss a state that it puts higher or lacks, as where Hartree–Fock would part the two spins further, or slide into another of the same symmetry. No solution's stability was tested, so one may be a saddle point, and too high. For each free atom, up to eight within 2 eV were run in every method. A d-block atom was also run from every high-spin filling of its s and d orbitals, and of their hybrids. Under about 100 eV, Hartree–Fock then made a like search of its own for the pair, and gives the lower of its two results. MP2 and CCSD(T) weren't run on that search's states. The turning point of a head-on collision with that energy in the centre-of-mass frame, by interpolating each method's energies. MP2 and CCSD(T) freeze the inner shells of heavy pairs. Hartree–Fock has no correlation, so it's also tallied apart. Pairs of noble gases missed our check against 26 curves of 14 pairs, which were fitted to the scattering of fast beams between 1954 and 1974, and mostly come from one review (Leonas, Sov. Phys. Usp. 15, 266 (1973)). At the middles of those curves, from 0.4 to 78 eV, r²SCAN's closest approach is off by a mean 5.4% (the mark was 5%, the signed mean is +3.7% and the worst 13%), CCSD(T)'s by 5.4% and the ZBL formula's by 9.7%. In its changes between pairs, of a mean 0.61 Å, r²SCAN is off by 21% (the mark was a third), with the right sign in 219 of the 222 over 0.1 Å. Other pairs are unchecked."}, {"for": ["Tc"], "about": "All-electron calculations in PySCF, spin-unrestricted, with scalar relativity (spin-free X2C), Gaussian nuclei, density fitting and no spin–orbit coupling. The basis is Dyall's uncontracted all-electron triple-zeta one, to which we added even-tempered diffuse functions, and d and f functions in its gaps. It has no counterpoise correction. Of the functionals, r²SCAN is the main one, and only ωB97M-V has a term for dispersion. At each distance r²SCAN searched the spins and the numbers of filled σ, π, δ and φ orbitals, in the like double-zeta basis, with real orbitals and the symmetry C2v. It moved one electron at a time, tried the neighbouring distances' configurations and orbitals, and tried opposite spins on the two atoms. The other methods ranked up to twelve of its configurations within 2 eV of its lowest, in that basis. Its own lowest few and each of theirs were then run in the triple-zeta basis, where each method gives its lowest. They all start from r²SCAN's orbitals, so they can miss a state that it puts higher or lacks, as where Hartree–Fock would part the two spins further, or slide into another of the same symmetry. No solution's stability was tested, so one may be a saddle point, and too high. For each free atom, up to eight within 2 eV were run in every method. A d-block atom was also run from every high-spin filling of its s and d orbitals, and of their hybrids. Under about 100 eV, Hartree–Fock then made a like search of its own for the pair, and gives the lower of its two results. MP2 and CCSD(T) weren't run on that search's states. Since r²SCAN doesn't keep Tc's d⁵s², every method, with MP2 and CCSD(T), was also run under about 15 eV from the free atoms' Hartree–Fock orbitals, with Tc in that state and any spins opposed, and gives its lowest result. The turning point of a head-on collision with that energy in the centre-of-mass frame, by interpolating each method's energies. MP2 and CCSD(T) freeze the inner shells of heavy pairs. Hartree–Fock has no correlation, so it's also tallied apart. Pairs of noble gases missed our check against 26 curves of 14 pairs, which were fitted to the scattering of fast beams between 1954 and 1974, and mostly come from one review (Leonas, Sov. Phys. Usp. 15, 266 (1973)). At the middles of those curves, from 0.4 to 78 eV, r²SCAN's closest approach is off by a mean 5.4% (the mark was 5%, the signed mean is +3.7% and the worst 13%), CCSD(T)'s by 5.4% and the ZBL formula's by 9.7%. In its changes between pairs, of a mean 0.61 Å, r²SCAN is off by 21% (the mark was a third), with the right sign in 219 of the 222 over 0.1 Å. Other pairs are unchecked."}], "members": [{"member": "H", "r²SCAN": 0.324, "LDA": 0.324, "PBE0": 0.324, "ωB97M-V": 0.323, "Hartree–Fock": 0.325, "MP2": 0.324, "CCSD(T)": 0.323}, {"member": "He", "r²SCAN": 0.454, "LDA": 0.451, "PBE0": 0.453, "ωB97M-V": 0.453, "Hartree–Fock": 0.455, "MP2": 0.454, "CCSD(T)": 0.454}, {"member": "Li", "r²SCAN": 0.552, "LDA": 0.548, "PBE0": 0.552, "ωB97M-V": 0.551, "Hartree–Fock": 0.557, "MP2": 0.553, "CCSD(T)": 0.553}, {"member": "Be", "r²SCAN": 0.584, "LDA": 0.581, "PBE0": 0.583, "ωB97M-V": 0.584, "Hartree–Fock": 0.586, "MP2": 0.584, "CCSD(T)": 0.584}, {"member": "B", "r²SCAN": 0.603, "LDA": 0.599, "PBE0": 0.602, "ωB97M-V": 0.603, "Hartree–Fock": 0.605, "MP2": 0.603, "CCSD(T)": 0.603}, {"member": "C", "r²SCAN": 0.62, "LDA": 0.616, "PBE0": 0.619, "ωB97M-V": 0.62, "Hartree–Fock": 0.622, "MP2": 0.62, "CCSD(T)": 0.621}, {"member": "N", "r²SCAN": 0.639, "LDA": 0.634, "PBE0": 0.638, "ωB97M-V": 0.639, "Hartree–Fock": 0.643, "MP2": 0.639, "CCSD(T)": 0.64}, {"member": "O", "r²SCAN": 0.648, "LDA": 0.643, "PBE0": 0.648, "ωB97M-V": 0.648, "Hartree–Fock": 0.652, "MP2": 0.648, "CCSD(T)": 0.649}, {"member": "F", "r²SCAN": 0.674, "LDA": 0.668, "PBE0": 0.673, "ωB97M-V": 0.673, "Hartree–Fock": 0.676, "MP2": 0.674, "CCSD(T)": 0.673}, {"member": "Ne", "r²SCAN": 0.745, "LDA": 0.737, "PBE0": 0.743, "ωB97M-V": 0.744, "Hartree–Fock": 0.748, "MP2": 0.747, "CCSD(T)": 0.746}, {"member": "Na", "r²SCAN": 0.782, "LDA": 0.776, "PBE0": 0.782, "ωB97M-V": 0.782, "Hartree–Fock": 0.788, "MP2": 0.783, "CCSD(T)": 0.783}, {"member": "Mg", "r²SCAN": 0.789, "LDA": 0.785, "PBE0": 0.788, "ωB97M-V": 0.789, "Hartree–Fock": 0.791, "MP2": 0.789, "CCSD(T)": 0.789}, {"member": "Al", "r²SCAN": 0.787, "LDA": 0.784, "PBE0": 0.787, "ωB97M-V": 0.788, "Hartree–Fock": 0.79, "MP2": 0.787, "CCSD(T)": 0.787}, {"member": "Si", "r²SCAN": 0.789, "LDA": 0.785, "PBE0": 0.789, "ωB97M-V": 0.789, "Hartree–Fock": 0.792, "MP2": 0.789, "CCSD(T)": 0.789}, {"member": "P", "r²SCAN": 0.794, "LDA": 0.789, "PBE0": 0.793, "ωB97M-V": 0.793, "Hartree–Fock": 0.798, "MP2": 0.794, "CCSD(T)": 0.793}, {"member": "S", "r²SCAN": 0.798, "LDA": 0.794, "PBE0": 0.798, "ωB97M-V": 0.798, "Hartree–Fock": 0.802, "MP2": 0.798, "CCSD(T)": 0.798}, {"member": "Cl", "r²SCAN": 0.811, "LDA": 0.806, "PBE0": 0.811, "ωB97M-V": 0.811, "Hartree–Fock": 0.816, "MP2": 0.811, "CCSD(T)": 0.811}, {"member": "Ar", "r²SCAN": 0.841, "LDA": 0.835, "PBE0": 0.841, "ωB97M-V": 0.842, "Hartree–Fock": 0.846, "MP2": 0.842, "CCSD(T)": 0.841}, {"member": "K", "r²SCAN": 0.856, "LDA": 0.849, "PBE0": 0.855, "ωB97M-V": 0.855, "Hartree–Fock": 0.862, "MP2": 0.856, "CCSD(T)": 0.856}, {"member": "Ca", "r²SCAN": 0.862, "LDA": 0.856, "PBE0": 0.863, "ωB97M-V": 0.864, "Hartree–Fock": 0.872, "MP2": 0.866, "CCSD(T)": 0.865}, {"member": "Sc", "r²SCAN": 0.86, "LDA": 0.853, "PBE0": 0.86, "ωB97M-V": 0.861, "Hartree–Fock": 0.869, "MP2": 0.862, "CCSD(T)": 0.862}, {"member": "Ti", "r²SCAN": 0.861, "LDA": 0.852, "PBE0": 0.86, "ωB97M-V": 0.861, "Hartree–Fock": 0.87, "MP2": 0.861, "CCSD(T)": 0.861}, {"member": "V", "r²SCAN": 0.862, "LDA": 0.853, "PBE0": 0.861, "ωB97M-V": 0.861, "Hartree–Fock": 0.874, "MP2": 0.86, "CCSD(T)": 0.861}, {"member": "Cr", "r²SCAN": 0.865, "LDA": 0.857, "PBE0": 0.864, "ωB97M-V": 0.864, "Hartree–Fock": 0.877, "MP2": 0.866, "CCSD(T)": 0.865}, {"member": "Mn", "r²SCAN": 0.861, "LDA": 0.852, "PBE0": 0.861, "ωB97M-V": 0.862, "Hartree–Fock": 0.878, "MP2": 0.862, "CCSD(T)": 0.864}, {"member": "Fe", "r²SCAN": 0.855, "LDA": 0.846, "PBE0": 0.855, "ωB97M-V": 0.856, "Hartree–Fock": 0.871, "MP2": 0.854, "CCSD(T)": 0.857}, {"member": "Co", "r²SCAN": 0.849, "LDA": 0.841, "PBE0": 0.849, "ωB97M-V": 0.85, "Hartree–Fock": 0.864, "MP2": 0.847, "CCSD(T)": 0.85}, {"member": "Ni", "r²SCAN": 0.85, "LDA": 0.844, "PBE0": 0.85, "ωB97M-V": 0.851, "Hartree–Fock": 0.859, "MP2": 0.851, "CCSD(T)": 0.851}, {"member": "Cu", "r²SCAN": 0.859, "LDA": 0.855, "PBE0": 0.859, "ωB97M-V": 0.86, "Hartree–Fock": 0.863, "MP2": 0.861, "CCSD(T)": 0.86}, {"member": "Zn", "r²SCAN": 0.872, "LDA": 0.868, "PBE0": 0.873, "ωB97M-V": 0.873, "Hartree–Fock": 0.876, "MP2": 0.874, "CCSD(T)": 0.873}, {"member": "Ga", "r²SCAN": 0.876, "LDA": 0.872, "PBE0": 0.876, "ωB97M-V": 0.877, "Hartree–Fock": 0.879, "MP2": 0.876, "CCSD(T)": 0.876}, {"member": "Ge", "r²SCAN": 0.88, "LDA": 0.876, "PBE0": 0.881, "ωB97M-V": 0.881, "Hartree–Fock": 0.884, "MP2": 0.881, "CCSD(T)": 0.881}, {"member": "As", "r²SCAN": 0.885, "LDA": 0.881, "PBE0": 0.885, "ωB97M-V": 0.886, "Hartree–Fock": 0.89, "MP2": 0.886, "CCSD(T)": 0.885}, {"member": "Se", "r²SCAN": 0.89, "LDA": 0.886, "PBE0": 0.89, "ωB97M-V": 0.891, "Hartree–Fock": 0.894, "MP2": 0.89, "CCSD(T)": 0.89}, {"member": "Br", "r²SCAN": 0.902, "LDA": 0.897, "PBE0": 0.902, "ωB97M-V": 0.902, "Hartree–Fock": 0.906, "MP2": 0.901, "CCSD(T)": 0.902}, {"member": "Kr", "r²SCAN": 0.929, "LDA": 0.924, "PBE0": 0.929, "ωB97M-V": 0.93, "Hartree–Fock": 0.933, "MP2": 0.929, "CCSD(T)": 0.929}, {"member": "Rb", "r²SCAN": 0.942, "LDA": 0.937, "PBE0": 0.942, "ωB97M-V": 0.942, "Hartree–Fock": 0.947, "MP2": 0.942, "CCSD(T)": 0.942}, {"member": "Sr", "r²SCAN": 0.95, "LDA": 0.945, "PBE0": 0.95, "ωB97M-V": 0.952, "Hartree–Fock": 0.957, "MP2": 0.953, "CCSD(T)": 0.952}, {"member": "Y", "r²SCAN": 0.949, "LDA": 0.943, "PBE0": 0.948, "ωB97M-V": 0.95, "Hartree–Fock": 0.955, "MP2": 0.951, "CCSD(T)": 0.95}, {"member": "Zr", "r²SCAN": 0.949, "LDA": 0.942, "PBE0": 0.948, "ωB97M-V": 0.949, "Hartree–Fock": 0.956, "MP2": 0.95, "CCSD(T)": 0.949}, {"member": "Nb", "r²SCAN": 0.951, "LDA": 0.942, "PBE0": 0.949, "ωB97M-V": 0.948, "Hartree–Fock": 0.96, "MP2": 0.948, "CCSD(T)": 0.948}, {"member": "Mo", "r²SCAN": 0.958, "LDA": 0.949, "PBE0": 0.956, "ωB97M-V": 0.955, "Hartree–Fock": 0.968, "MP2": 0.957, "CCSD(T)": 0.956}, {"member": "Tc", "r²SCAN": 0.955, "LDA": 0.947, "PBE0": 0.954, "ωB97M-V": 0.955, "Hartree–Fock": 0.966, "MP2": 0.956, "CCSD(T)": 0.956}, {"member": "Ru", "r²SCAN": 0.956, "LDA": 0.948, "PBE0": 0.955, "ωB97M-V": 0.955, "Hartree–Fock": 0.965, "MP2": 0.955, "CCSD(T)": 0.956}, {"member": "Rh", "r²SCAN": 0.954, "LDA": 0.947, "PBE0": 0.953, "ωB97M-V": 0.954, "Hartree–Fock": 0.963, "MP2": 0.953, "CCSD(T)": 0.954}, {"member": "Pd", "r²SCAN": 0.96, "LDA": 0.955, "PBE0": 0.96, "ωB97M-V": 0.962, "Hartree–Fock": 0.965, "MP2": 0.962, "CCSD(T)": 0.961}, {"member": "Ag", "r²SCAN": 0.976, "LDA": 0.971, "PBE0": 0.976, "ωB97M-V": 0.977, "Hartree–Fock": 0.981, "MP2": 0.977, "CCSD(T)": 0.977}, {"member": "Cd", "r²SCAN": 0.99, "LDA": 0.986, "PBE0": 0.99, "ωB97M-V": 0.992, "Hartree–Fock": 0.995, "MP2": 0.992, "CCSD(T)": 0.992}, {"member": "In", "r²SCAN": 0.993, "LDA": 0.987, "PBE0": 0.992, "ωB97M-V": 0.994, "Hartree–Fock": 0.998, "MP2": 0.993, "CCSD(T)": 0.994}, {"member": "Sn", "r²SCAN": 0.994, "LDA": 0.989, "PBE0": 0.994, "ωB97M-V": 0.995, "Hartree–Fock": 0.999, "MP2": 0.995, "CCSD(T)": 0.995}, {"member": "Sb", "r²SCAN": 0.996, "LDA": 0.99, "PBE0": 0.995, "ωB97M-V": 0.996, "Hartree–Fock": 1.002, "MP2": 0.996, "CCSD(T)": 0.996}, {"member": "Te", "r²SCAN": 0.996, "LDA": 0.991, "PBE0": 0.996, "ωB97M-V": 0.997, "Hartree–Fock": 1.002, "MP2": 0.996, "CCSD(T)": 0.996}, {"member": "I", "r²SCAN": 1.001, "LDA": 0.995, "PBE0": 1.0, "ωB97M-V": 1.001, "Hartree–Fock": 1.007, "MP2": 1.0, "CCSD(T)": 1.001}, {"member": "Xe", "r²SCAN": 1.019, "LDA": 1.013, "PBE0": 1.018, "ωB97M-V": 1.019, "Hartree–Fock": 1.024, "MP2": 1.019, "CCSD(T)": 1.019}, {"member": "Cs", "r²SCAN": 1.023, "LDA": 1.016, "PBE0": 1.022, "ωB97M-V": 1.023, "Hartree–Fock": 1.03, "MP2": 1.023, "CCSD(T)": 1.023}, {"member": "Ba", "r²SCAN": 1.021, "LDA": 1.015, "PBE0": 1.022, "ωB97M-V": 1.023, "Hartree–Fock": 1.031, "MP2": 1.026, "CCSD(T)": 1.024}, {"member": "La", "r²SCAN": 1.009, "LDA": 1.002, "PBE0": 1.01, "ωB97M-V": 1.011, "Hartree–Fock": 1.023, "MP2": 1.016, "CCSD(T)": 1.015}, {"member": "Lu", "r²SCAN": 0.974, "LDA": 0.969, "PBE0": 0.976, "ωB97M-V": 0.977, "Hartree–Fock": 0.982, "MP2": 0.974, "CCSD(T)": 0.975}, {"member": "Hf", "r²SCAN": 0.979, "LDA": 0.972, "PBE0": 0.979, "ωB97M-V": 0.98, "Hartree–Fock": 0.986, "MP2": 0.977, "CCSD(T)": 0.979}, {"member": "Ta", "r²SCAN": 0.981, "LDA": 0.974, "PBE0": 0.981, "ωB97M-V": 0.982, "Hartree–Fock": 0.991, "MP2": 0.978, "CCSD(T)": 0.98}, {"member": "W", "r²SCAN": 0.989, "LDA": 0.98, "PBE0": 0.988, "ωB97M-V": 0.988, "Hartree–Fock": 0.999, "MP2": 0.986, "CCSD(T)": 0.986}, {"member": "Re", "r²SCAN": 0.991, "LDA": 0.985, "PBE0": 0.992, "ωB97M-V": 0.993, "Hartree–Fock": 1.003, "MP2": 0.991, "CCSD(T)": 0.992}, {"member": "Os", "r²SCAN": 0.993, "LDA": 0.986, "PBE0": 0.993, "ωB97M-V": 0.994, "Hartree–Fock": 1.001, "MP2": 0.997, "CCSD(T)": 0.998}, {"member": "Ir", "r²SCAN": 0.993, "LDA": 0.986, "PBE0": 0.993, "ωB97M-V": 0.994, "Hartree–Fock": 1.002, "MP2": 0.995, "CCSD(T)": 0.997}, {"member": "Pt", "r²SCAN": 0.997, "LDA": 0.992, "PBE0": 0.998, "ωB97M-V": 0.999, "Hartree–Fock": 1.004, "MP2": 1.0, "CCSD(T)": 1.0}, {"member": "Au", "r²SCAN": 1.013, "LDA": 1.008, "PBE0": 1.013, "ωB97M-V": 1.014, "Hartree–Fock": 1.017, "MP2": 1.016, "CCSD(T)": 1.016}, {"member": "Hg", "r²SCAN": 1.032, "LDA": 1.027, "PBE0": 1.032, "ωB97M-V": 1.033, "Hartree–Fock": 1.035, "MP2": 1.035, "CCSD(T)": 1.035}, {"member": "Tl", "r²SCAN": 1.038, "LDA": 1.033, "PBE0": 1.038, "ωB97M-V": 1.039, "Hartree–Fock": 1.043, "MP2": 1.041, "CCSD(T)": 1.041}, {"member": "Pb", "r²SCAN": 1.043, "LDA": 1.037, "PBE0": 1.042, "ωB97M-V": 1.043, "Hartree–Fock": 1.047, "MP2": 1.043, "CCSD(T)": 1.043}, {"member": "Bi", "r²SCAN": 1.046, "LDA": 1.04, "PBE0": 1.046, "ωB97M-V": 1.046, "Hartree–Fock": 1.053, "MP2": 1.046, "CCSD(T)": 1.046}], "agreement": {"margin": 0.005, "all methods but Hartree–Fock": {"on_each_member's_sign": {"agree": 70, "disagree": 0}, "on_each_pair's_order": {"agree": 2274, "disagree": 0, "too_close_to_tell": 141}}, "all methods": {"on_each_member's_sign": {"agree": 70, "disagree": 0}, "on_each_pair's_order": {"agree": 2250, "disagree": 2, "too_close_to_tell": 163}}, "LDA against r²SCAN": {"on_each_member's_sign": {"agree": 70, "disagree": 0}, "on_each_pair's_order": {"agree": 2285, "disagree": 0, "too_close_to_tell": 130}, "mean_difference": -0.00576, "mean_absolute_difference_as_percent_of_the_mean_size": 0.7, "mean_absolute_difference_in_changes_between_members_as_percent_of_their_mean_size": 1.3}, "PBE0 against r²SCAN": {"on_each_member's_sign": {"agree": 70, "disagree": 0}, "on_each_pair's_order": {"agree": 2294, "disagree": 0, "too_close_to_tell": 121}, "mean_difference": -0.0003, "mean_absolute_difference_as_percent_of_the_mean_size": 0.1, "mean_absolute_difference_in_changes_between_members_as_percent_of_their_mean_size": 0.5}, "ωB97M-V against r²SCAN": {"on_each_member's_sign": {"agree": 70, "disagree": 0}, "on_each_pair's_order": {"agree": 2286, "disagree": 0, "too_close_to_tell": 129}, "mean_difference": 0.0004, "mean_absolute_difference_as_percent_of_the_mean_size": 0.1, "mean_absolute_difference_in_changes_between_members_as_percent_of_their_mean_size": 0.8}, "MP2 against r²SCAN": {"on_each_member's_sign": {"agree": 70, "disagree": 0}, "on_each_pair's_order": {"agree": 2283, "disagree": 0, "too_close_to_tell": 132}, "mean_difference": 0.0006, "mean_absolute_difference_as_percent_of_the_mean_size": 0.1, "mean_absolute_difference_in_changes_between_members_as_percent_of_their_mean_size": 1.2}, "CCSD(T) against r²SCAN": {"on_each_member's_sign": {"agree": 70, "disagree": 0}, "on_each_pair's_order": {"agree": 2286, "disagree": 0, "too_close_to_tell": 129}, "mean_difference": 0.000714, "mean_absolute_difference_as_percent_of_the_mean_size": 0.1, "mean_absolute_difference_in_changes_between_members_as_percent_of_their_mean_size": 1.0}, "Hartree–Fock against r²SCAN": {"on_each_member's_sign": {"agree": 70, "disagree": 0}, "on_each_pair's_order": {"agree": 2271, "disagree": 0, "too_close_to_tell": 144}, "mean_difference": 0.00644, "mean_absolute_difference_as_percent_of_the_mean_size": 0.7, "mean_absolute_difference_in_changes_between_members_as_percent_of_their_mean_size": 2.6}}}, {"quantity": "the closest approach at 100 eV less the ZBL formula's, in % of that", "methods_and_checks": [{"for": ["H", "He", "Li", "Be", "B", "C", "N", "O", "F", "Ne", "Na", "Mg", "Al", "Si", "P", "S", "Cl", "Ar", "K", "Ca", "Sc", "Ti", "V", "Cr", "Mn", "Fe", "Co", "Ni", "Cu", "Zn", "Ga", "Ge", "As", "Se", "Br", "Kr", "Rb", "Sr", "Y", "Zr", "Nb", "Mo", "Ru", "Rh", "Pd", "Ag", "Cd", "In", "Sn", "Sb", "Te", "I", "Xe", "Cs", "Ba", "La", "Lu", "Hf", "Ta", "W", "Re", "Os", "Ir", "Pt", "Au", "Hg", "Tl", "Pb", "Bi"], "about": "All-electron calculations in PySCF, spin-unrestricted, with scalar relativity (spin-free X2C), Gaussian nuclei, density fitting and no spin–orbit coupling. The basis is Dyall's uncontracted all-electron triple-zeta one, to which we added even-tempered diffuse functions, and d and f functions in its gaps. It has no counterpoise correction. Of the functionals, r²SCAN is the main one, and only ωB97M-V has a term for dispersion. At each distance r²SCAN searched the spins and the numbers of filled σ, π, δ and φ orbitals, in the like double-zeta basis, with real orbitals and the symmetry C2v. It moved one electron at a time, tried the neighbouring distances' configurations and orbitals, and tried opposite spins on the two atoms. The other methods ranked up to twelve of its configurations within 2 eV of its lowest, in that basis. Its own lowest few and each of theirs were then run in the triple-zeta basis, where each method gives its lowest. They all start from r²SCAN's orbitals, so they can miss a state that it puts higher or lacks, as where Hartree–Fock would part the two spins further, or slide into another of the same symmetry. No solution's stability was tested, so one may be a saddle point, and too high. For each free atom, up to eight within 2 eV were run in every method. A d-block atom was also run from every high-spin filling of its s and d orbitals, and of their hybrids. Under about 100 eV, Hartree–Fock then made a like search of its own for the pair, and gives the lower of its two results. MP2 and CCSD(T) weren't run on that search's states. The turning point of a head-on collision with that energy in the centre-of-mass frame, by interpolating each method's energies. MP2 and CCSD(T) freeze the inner shells of heavy pairs. Hartree–Fock has no correlation, so it's also tallied apart. Pairs of noble gases missed our check against 26 curves of 14 pairs, which were fitted to the scattering of fast beams between 1954 and 1974, and mostly come from one review (Leonas, Sov. Phys. Usp. 15, 266 (1973)). At the middles of those curves, from 0.4 to 78 eV, r²SCAN's closest approach is off by a mean 5.4% (the mark was 5%, the signed mean is +3.7% and the worst 13%), CCSD(T)'s by 5.4% and the ZBL formula's by 9.7%. In its changes between pairs, of a mean 0.61 Å, r²SCAN is off by 21% (the mark was a third), with the right sign in 219 of the 222 over 0.1 Å. Other pairs are unchecked."}, {"for": ["Tc"], "about": "All-electron calculations in PySCF, spin-unrestricted, with scalar relativity (spin-free X2C), Gaussian nuclei, density fitting and no spin–orbit coupling. The basis is Dyall's uncontracted all-electron triple-zeta one, to which we added even-tempered diffuse functions, and d and f functions in its gaps. It has no counterpoise correction. Of the functionals, r²SCAN is the main one, and only ωB97M-V has a term for dispersion. At each distance r²SCAN searched the spins and the numbers of filled σ, π, δ and φ orbitals, in the like double-zeta basis, with real orbitals and the symmetry C2v. It moved one electron at a time, tried the neighbouring distances' configurations and orbitals, and tried opposite spins on the two atoms. The other methods ranked up to twelve of its configurations within 2 eV of its lowest, in that basis. Its own lowest few and each of theirs were then run in the triple-zeta basis, where each method gives its lowest. They all start from r²SCAN's orbitals, so they can miss a state that it puts higher or lacks, as where Hartree–Fock would part the two spins further, or slide into another of the same symmetry. No solution's stability was tested, so one may be a saddle point, and too high. For each free atom, up to eight within 2 eV were run in every method. A d-block atom was also run from every high-spin filling of its s and d orbitals, and of their hybrids. Under about 100 eV, Hartree–Fock then made a like search of its own for the pair, and gives the lower of its two results. MP2 and CCSD(T) weren't run on that search's states. Since r²SCAN doesn't keep Tc's d⁵s², every method, with MP2 and CCSD(T), was also run under about 15 eV from the free atoms' Hartree–Fock orbitals, with Tc in that state and any spins opposed, and gives its lowest result. The turning point of a head-on collision with that energy in the centre-of-mass frame, by interpolating each method's energies. MP2 and CCSD(T) freeze the inner shells of heavy pairs. Hartree–Fock has no correlation, so it's also tallied apart. Pairs of noble gases missed our check against 26 curves of 14 pairs, which were fitted to the scattering of fast beams between 1954 and 1974, and mostly come from one review (Leonas, Sov. Phys. Usp. 15, 266 (1973)). At the middles of those curves, from 0.4 to 78 eV, r²SCAN's closest approach is off by a mean 5.4% (the mark was 5%, the signed mean is +3.7% and the worst 13%), CCSD(T)'s by 5.4% and the ZBL formula's by 9.7%. In its changes between pairs, of a mean 0.61 Å, r²SCAN is off by 21% (the mark was a third), with the right sign in 219 of the 222 over 0.1 Å. Other pairs are unchecked."}], "members": [{"member": "H", "r²SCAN": -6.5, "LDA": -6.6, "PBE0": -6.6, "ωB97M-V": -6.7, "Hartree–Fock": -6.3, "MP2": -6.5, "CCSD(T)": -6.6}, {"member": "He", "r²SCAN": 0.4, "LDA": -0.3, "PBE0": 0.2, "ωB97M-V": 0.3, "Hartree–Fock": 0.6, "MP2": 0.5, "CCSD(T)": 0.4}, {"member": "Li", "r²SCAN": 6.5, "LDA": 5.7, "PBE0": 6.5, "ωB97M-V": 6.4, "Hartree–Fock": 7.5, "MP2": 6.8, "CCSD(T)": 6.7}, {"member": "Be", "r²SCAN": 3.0, "LDA": 2.5, "PBE0": 3.0, "ωB97M-V": 3.1, "Hartree–Fock": 3.4, "MP2": 3.1, "CCSD(T)": 3.1}, {"member": "B", "r²SCAN": -0.4, "LDA": -0.9, "PBE0": -0.4, "ωB97M-V": -0.3, "Hartree–Fock": 0.0, "MP2": -0.3, "CCSD(T)": -0.3}, {"member": "C", "r²SCAN": -2.6, "LDA": -3.2, "PBE0": -2.7, "ωB97M-V": -2.5, "Hartree–Fock": -2.2, "MP2": -2.6, "CCSD(T)": -2.5}, {"member": "N", "r²SCAN": -3.7, "LDA": -4.4, "PBE0": -3.8, "ωB97M-V": -3.7, "Hartree–Fock": -3.1, "MP2": -3.7, "CCSD(T)": -3.6}, {"member": "O", "r²SCAN": -5.6, "LDA": -6.3, "PBE0": -5.7, "ωB97M-V": -5.6, "Hartree–Fock": -5.1, "MP2": -5.6, "CCSD(T)": -5.5}, {"member": "F", "r²SCAN": -4.7, "LDA": -5.6, "PBE0": -4.9, "ωB97M-V": -4.8, "Hartree–Fock": -4.4, "MP2": -4.8, "CCSD(T)": -4.8}, {"member": "Ne", "r²SCAN": 2.6, "LDA": 1.5, "PBE0": 2.3, "ωB97M-V": 2.5, "Hartree–Fock": 3.0, "MP2": 2.9, "CCSD(T)": 2.7}, {"member": "Na", "r²SCAN": 5.3, "LDA": 4.5, "PBE0": 5.2, "ωB97M-V": 5.2, "Hartree–Fock": 6.1, "MP2": 5.5, "CCSD(T)": 5.4}, {"member": "Mg", "r²SCAN": 4.0, "LDA": 3.5, "PBE0": 4.0, "ωB97M-V": 4.1, "Hartree–Fock": 4.4, "MP2": 4.1, "CCSD(T)": 4.0}, {"member": "Al", "r²SCAN": 2.0, "LDA": 1.5, "PBE0": 1.9, "ωB97M-V": 2.0, "Hartree–Fock": 2.3, "MP2": 2.0, "CCSD(T)": 2.0}, {"member": "Si", "r²SCAN": 0.5, "LDA": 0.1, "PBE0": 0.5, "ωB97M-V": 0.5, "Hartree–Fock": 0.8, "MP2": 0.5, "CCSD(T)": 0.5}, {"member": "P", "r²SCAN": -0.4, "LDA": -1.0, "PBE0": -0.4, "ωB97M-V": -0.5, "Hartree–Fock": 0.1, "MP2": -0.4, "CCSD(T)": -0.5}, {"member": "S", "r²SCAN": -1.2, "LDA": -1.8, "PBE0": -1.2, "ωB97M-V": -1.2, "Hartree–Fock": -0.7, "MP2": -1.2, "CCSD(T)": -1.2}, {"member": "Cl", "r²SCAN": -0.9, "LDA": -1.5, "PBE0": -0.9, "ωB97M-V": -0.9, "Hartree–Fock": -0.3, "MP2": -1.0, "CCSD(T)": -0.9}, {"member": "Ar", "r²SCAN": 1.5, "LDA": 0.8, "PBE0": 1.5, "ωB97M-V": 1.6, "Hartree–Fock": 2.1, "MP2": 1.6, "CCSD(T)": 1.6}, {"member": "K", "r²SCAN": 2.2, "LDA": 1.4, "PBE0": 2.1, "ωB97M-V": 2.1, "Hartree–Fock": 2.9, "MP2": 2.2, "CCSD(T)": 2.1}, {"member": "Ca", "r²SCAN": 1.9, "LDA": 1.2, "PBE0": 1.9, "ωB97M-V": 2.1, "Hartree–Fock": 3.0, "MP2": 2.3, "CCSD(T)": 2.2}, {"member": "Sc", "r²SCAN": 0.6, "LDA": -0.2, "PBE0": 0.6, "ωB97M-V": 0.7, "Hartree–Fock": 1.7, "MP2": 0.9, "CCSD(T)": 0.8}, {"member": "Ti", "r²SCAN": -0.2, "LDA": -1.2, "PBE0": -0.4, "ωB97M-V": -0.2, "Hartree–Fock": 0.9, "MP2": -0.2, "CCSD(T)": -0.1}, {"member": "V", "r²SCAN": -0.9, "LDA": -2.0, "PBE0": -1.0, "ωB97M-V": -1.1, "Hartree–Fock": 0.4, "MP2": -1.1, "CCSD(T)": -1.0}, {"member": "Cr", "r²SCAN": -1.4, "LDA": -2.3, "PBE0": -1.5, "ωB97M-V": -1.5, "Hartree–Fock": 0.0, "MP2": -1.3, "CCSD(T)": -1.3}, {"member": "Mn", "r²SCAN": -2.6, "LDA": -3.6, "PBE0": -2.6, "ωB97M-V": -2.4, "Hartree–Fock": -0.7, "MP2": -2.5, "CCSD(T)": -2.2}, {"member": "Fe", "r²SCAN": -4.0, "LDA": -4.9, "PBE0": -4.0, "ωB97M-V": -3.9, "Hartree–Fock": -2.2, "MP2": -4.1, "CCSD(T)": -3.8}, {"member": "Co", "r²SCAN": -5.4, "LDA": -6.2, "PBE0": -5.3, "ωB97M-V": -5.2, "Hartree–Fock": -3.6, "MP2": -5.5, "CCSD(T)": -5.2}, {"member": "Ni", "r²SCAN": -5.9, "LDA": -6.5, "PBE0": -5.9, "ωB97M-V": -5.8, "Hartree–Fock": -4.8, "MP2": -5.8, "CCSD(T)": -5.8}, {"member": "Cu", "r²SCAN": -5.5, "LDA": -5.9, "PBE0": -5.4, "ωB97M-V": -5.3, "Hartree–Fock": -5.1, "MP2": -5.2, "CCSD(T)": -5.3}, {"member": "Zn", "r²SCAN": -4.6, "LDA": -5.0, "PBE0": -4.5, "ωB97M-V": -4.4, "Hartree–Fock": -4.2, "MP2": -4.4, "CCSD(T)": -4.4}, {"member": "Ga", "r²SCAN": -4.8, "LDA": -5.2, "PBE0": -4.7, "ωB97M-V": -4.6, "Hartree–Fock": -4.4, "MP2": -4.7, "CCSD(T)": -4.7}, {"member": "Ge", "r²SCAN": -4.8, "LDA": -5.2, "PBE0": -4.7, "ωB97M-V": -4.7, "Hartree–Fock": -4.4, "MP2": -4.7, "CCSD(T)": -4.7}, {"member": "As", "r²SCAN": -4.8, "LDA": -5.3, "PBE0": -4.7, "ωB97M-V": -4.7, "Hartree–Fock": -4.2, "MP2": -4.7, "CCSD(T)": -4.7}, {"member": "Se", "r²SCAN": -4.8, "LDA": -5.2, "PBE0": -4.7, "ωB97M-V": -4.7, "Hartree–Fock": -4.3, "MP2": -4.8, "CCSD(T)": -4.7}, {"member": "Br", "r²SCAN": -3.9, "LDA": -4.5, "PBE0": -4.0, "ωB97M-V": -3.9, "Hartree–Fock": -3.5, "MP2": -4.0, "CCSD(T)": -4.0}, {"member": "Kr", "r²SCAN": -1.5, "LDA": -2.0, "PBE0": -1.5, "ωB97M-V": -1.4, "Hartree–Fock": -1.1, "MP2": -1.5, "CCSD(T)": -1.5}, {"member": "Rb", "r²SCAN": -0.6, "LDA": -1.2, "PBE0": -0.6, "ωB97M-V": -0.6, "Hartree–Fock": 0.0, "MP2": -0.6, "CCSD(T)": -0.6}, {"member": "Sr", "r²SCAN": -0.2, "LDA": -0.7, "PBE0": -0.2, "ωB97M-V": 0.0, "Hartree–Fock": 0.5, "MP2": 0.1, "CCSD(T)": 0.0}, {"member": "Y", "r²SCAN": -0.7, "LDA": -1.4, "PBE0": -0.8, "ωB97M-V": -0.7, "Hartree–Fock": -0.1, "MP2": -0.6, "CCSD(T)": -0.6}, {"member": "Zr", "r²SCAN": -1.1, "LDA": -1.9, "PBE0": -1.3, "ωB97M-V": -1.2, "Hartree–Fock": -0.4, "MP2": -1.1, "CCSD(T)": -1.1}, {"member": "Nb", "r²SCAN": -1.3, "LDA": -2.3, "PBE0": -1.6, "ωB97M-V": -1.6, "Hartree–Fock": -0.4, "MP2": -1.6, "CCSD(T)": -1.6}, {"member": "Mo", "r²SCAN": -1.0, "LDA": -2.0, "PBE0": -1.2, "ωB97M-V": -1.3, "Hartree–Fock": 0.0, "MP2": -1.1, "CCSD(T)": -1.2}, {"member": "Tc", "r²SCAN": -1.7, "LDA": -2.5, "PBE0": -1.8, "ωB97M-V": -1.7, "Hartree–Fock": -0.5, "MP2": -1.6, "CCSD(T)": -1.5}, {"member": "Ru", "r²SCAN": -2.0, "LDA": -2.8, "PBE0": -2.0, "ωB97M-V": -2.0, "Hartree–Fock": -1.0, "MP2": -2.0, "CCSD(T)": -1.9}, {"member": "Rh", "r²SCAN": -2.5, "LDA": -3.2, "PBE0": -2.5, "ωB97M-V": -2.5, "Hartree–Fock": -1.6, "MP2": -2.6, "CCSD(T)": -2.5}, {"member": "Pd", "r²SCAN": -2.2, "LDA": -2.7, "PBE0": -2.2, "ωB97M-V": -2.0, "Hartree–Fock": -1.7, "MP2": -2.0, "CCSD(T)": -2.1}, {"member": "Ag", "r²SCAN": -0.9, "LDA": -1.5, "PBE0": -0.9, "ωB97M-V": -0.8, "Hartree–Fock": -0.4, "MP2": -0.8, "CCSD(T)": -0.8}, {"member": "Cd", "r²SCAN": 0.2, "LDA": -0.2, "PBE0": 0.2, "ωB97M-V": 0.4, "Hartree–Fock": 0.7, "MP2": 0.3, "CCSD(T)": 0.4}, {"member": "In", "r²SCAN": 0.1, "LDA": -0.4, "PBE0": 0.1, "ωB97M-V": 0.2, "Hartree–Fock": 0.7, "MP2": 0.2, "CCSD(T)": 0.2}, {"member": "Sn", "r²SCAN": 0.0, "LDA": -0.5, "PBE0": 0.0, "ωB97M-V": 0.1, "Hartree–Fock": 0.5, "MP2": 0.0, "CCSD(T)": 0.1}, {"member": "Sb", "r²SCAN": -0.1, "LDA": -0.7, "PBE0": -0.2, "ωB97M-V": -0.1, "Hartree–Fock": 0.5, "MP2": -0.1, "CCSD(T)": -0.1}, {"member": "Te", "r²SCAN": -0.4, "LDA": -1.0, "PBE0": -0.4, "ωB97M-V": -0.4, "Hartree–Fock": 0.2, "MP2": -0.4, "CCSD(T)": -0.4}, {"member": "I", "r²SCAN": -0.2, "LDA": -0.8, "PBE0": -0.3, "ωB97M-V": -0.2, "Hartree–Fock": 0.4, "MP2": -0.3, "CCSD(T)": -0.2}, {"member": "Xe", "r²SCAN": 1.3, "LDA": 0.7, "PBE0": 1.2, "ωB97M-V": 1.3, "Hartree–Fock": 1.8, "MP2": 1.3, "CCSD(T)": 1.3}, {"member": "Cs", "r²SCAN": 1.4, "LDA": 0.8, "PBE0": 1.4, "ωB97M-V": 1.4, "Hartree–Fock": 2.2, "MP2": 1.4, "CCSD(T)": 1.4}, {"member": "Ba", "r²SCAN": 1.0, "LDA": 0.4, "PBE0": 1.0, "ωB97M-V": 1.2, "Hartree–Fock": 1.9, "MP2": 1.4, "CCSD(T)": 1.3}, {"member": "La", "r²SCAN": -0.5, "LDA": -1.2, "PBE0": -0.3, "ωB97M-V": -0.3, "Hartree–Fock": 0.9, "MP2": 0.2, "CCSD(T)": 0.1}, {"member": "Lu", "r²SCAN": -6.8, "LDA": -7.3, "PBE0": -6.7, "ωB97M-V": -6.6, "Hartree–Fock": -6.0, "MP2": -6.9, "CCSD(T)": -6.7}, {"member": "Hf", "r²SCAN": -6.6, "LDA": -7.2, "PBE0": -6.5, "ωB97M-V": -6.4, "Hartree–Fock": -5.9, "MP2": -6.7, "CCSD(T)": -6.5}, {"member": "Ta", "r²SCAN": -6.5, "LDA": -7.2, "PBE0": -6.5, "ωB97M-V": -6.4, "Hartree–Fock": -5.5, "MP2": -6.8, "CCSD(T)": -6.6}, {"member": "W", "r²SCAN": -5.9, "LDA": -6.7, "PBE0": -6.0, "ωB97M-V": -6.0, "Hartree–Fock": -5.0, "MP2": -6.2, "CCSD(T)": -6.2}, {"member": "Re", "r²SCAN": -5.8, "LDA": -6.5, "PBE0": -5.8, "ωB97M-V": -5.7, "Hartree–Fock": -4.7, "MP2": -5.9, "CCSD(T)": -5.8}, {"member": "Os", "r²SCAN": -5.9, "LDA": -6.6, "PBE0": -5.9, "ωB97M-V": -5.8, "Hartree–Fock": -5.1, "MP2": -5.5, "CCSD(T)": -5.4}, {"member": "Ir", "r²SCAN": -6.0, "LDA": -6.7, "PBE0": -6.0, "ωB97M-V": -6.0, "Hartree–Fock": -5.1, "MP2": -5.8, "CCSD(T)": -5.7}, {"member": "Pt", "r²SCAN": -5.8, "LDA": -6.3, "PBE0": -5.8, "ωB97M-V": -5.6, "Hartree–Fock": -5.2, "MP2": -5.6, "CCSD(T)": -5.5}, {"member": "Au", "r²SCAN": -4.5, "LDA": -4.9, "PBE0": -4.5, "ωB97M-V": -4.4, "Hartree–Fock": -4.1, "MP2": -4.2, "CCSD(T)": -4.2}, {"member": "Hg", "r²SCAN": -2.8, "LDA": -3.3, "PBE0": -2.8, "ωB97M-V": -2.7, "Hartree–Fock": -2.6, "MP2": -2.5, "CCSD(T)": -2.5}, {"member": "Tl", "r²SCAN": -2.4, "LDA": -2.9, "PBE0": -2.4, "ωB97M-V": -2.3, "Hartree–Fock": -2.0, "MP2": -2.2, "CCSD(T)": -2.2}, {"member": "Pb", "r²SCAN": -2.1, "LDA": -2.7, "PBE0": -2.2, "ωB97M-V": -2.1, "Hartree–Fock": -1.7, "MP2": -2.1, "CCSD(T)": -2.1}, {"member": "Bi", "r²SCAN": -1.9, "LDA": -2.6, "PBE0": -2.0, "ωB97M-V": -2.0, "Hartree–Fock": -1.3, "MP2": -1.9, "CCSD(T)": -1.9}], "agreement": {"margin": 0.5, "all methods but Hartree–Fock": {"on_each_member's_sign": {"agree": 55, "disagree": 0, "too_close_to_tell": 15}, "on_each_pair's_order": {"agree": 2083, "disagree": 0, "too_close_to_tell": 332}}, "all methods": {"on_each_member's_sign": {"agree": 45, "disagree": 2, "too_close_to_tell": 23}, "on_each_pair's_order": {"agree": 2002, "disagree": 11, "too_close_to_tell": 402}}, "LDA against r²SCAN": {"on_each_member's_sign": {"agree": 55, "disagree": 0, "too_close_to_tell": 15}, "on_each_pair's_order": {"agree": 2113, "disagree": 0, "too_close_to_tell": 302}, "mean_difference": -0.644, "mean_absolute_difference_as_percent_of_the_mean_size": 23.2, "mean_absolute_difference_in_changes_between_members_as_percent_of_their_mean_size": 6.0}, "PBE0 against r²SCAN": {"on_each_member's_sign": {"agree": 57, "disagree": 0, "too_close_to_tell": 13}, "on_each_pair's_order": {"agree": 2134, "disagree": 0, "too_close_to_tell": 281}, "mean_difference": -0.0329, "mean_absolute_difference_as_percent_of_the_mean_size": 2.3, "mean_absolute_difference_in_changes_between_members_as_percent_of_their_mean_size": 2.8}, "ωB97M-V against r²SCAN": {"on_each_member's_sign": {"agree": 57, "disagree": 0, "too_close_to_tell": 13}, "on_each_pair's_order": {"agree": 2124, "disagree": 0, "too_close_to_tell": 291}, "mean_difference": 0.04, "mean_absolute_difference_as_percent_of_the_mean_size": 3.6, "mean_absolute_difference_in_changes_between_members_as_percent_of_their_mean_size": 3.9}, "MP2 against r²SCAN": {"on_each_member's_sign": {"agree": 57, "disagree": 0, "too_close_to_tell": 13}, "on_each_pair's_order": {"agree": 2122, "disagree": 0, "too_close_to_tell": 293}, "mean_difference": 0.0657, "mean_absolute_difference_as_percent_of_the_mean_size": 4.6, "mean_absolute_difference_in_changes_between_members_as_percent_of_their_mean_size": 5.4}, "CCSD(T) against r²SCAN": {"on_each_member's_sign": {"agree": 57, "disagree": 0, "too_close_to_tell": 13}, "on_each_pair's_order": {"agree": 2122, "disagree": 0, "too_close_to_tell": 293}, "mean_difference": 0.0871, "mean_absolute_difference_as_percent_of_the_mean_size": 4.7, "mean_absolute_difference_in_changes_between_members_as_percent_of_their_mean_size": 4.8}, "Hartree–Fock against r²SCAN": {"on_each_member's_sign": {"agree": 47, "disagree": 0, "too_close_to_tell": 23}, "on_each_pair's_order": {"agree": 2054, "disagree": 7, "too_close_to_tell": 354}, "mean_difference": 0.709, "mean_absolute_difference_as_percent_of_the_mean_size": 25.6, "mean_absolute_difference_in_changes_between_members_as_percent_of_their_mean_size": 11.6}}}, {"quantity": "the closest approach at 1000 eV, in Å", "methods_and_checks": [{"for": ["H", "He", "Li", "Be", "B", "C", "N", "O", "F", "Ne", "Na", "Mg", "Al", "Si", "P", "S", "Cl", "Ar", "K", "Ca", "Sc", "Ti", "V", "Cr", "Mn", "Fe", "Co", "Ni", "Cu", "Zn", "Ga", "Ge", "As", "Se", "Br", "Kr", "Rb", "Sr", "Y", "Zr", "Nb", "Mo", "Ru", "Rh", "Pd", "Ag", "Cd", "In", "Sn", "Sb", "Te", "I", "Xe", "Cs", "Ba", "La", "Lu", "Hf", "Ta", "W", "Re", "Os", "Ir", "Pt", "Au", "Hg", "Tl", "Pb", "Bi"], "about": "All-electron calculations in PySCF, spin-unrestricted, with scalar relativity (spin-free X2C), Gaussian nuclei, density fitting and no spin–orbit coupling. The basis is Dyall's uncontracted all-electron triple-zeta one, to which we added even-tempered diffuse functions, and d and f functions in its gaps. It has no counterpoise correction. Of the functionals, r²SCAN is the main one, and only ωB97M-V has a term for dispersion. At each distance r²SCAN searched the spins and the numbers of filled σ, π, δ and φ orbitals, in the like double-zeta basis, with real orbitals and the symmetry C2v. It moved one electron at a time, tried the neighbouring distances' configurations and orbitals, and tried opposite spins on the two atoms. The other methods ranked up to twelve of its configurations within 2 eV of its lowest, in that basis. Its own lowest few and each of theirs were then run in the triple-zeta basis, where each method gives its lowest. They all start from r²SCAN's orbitals, so they can miss a state that it puts higher or lacks, as where Hartree–Fock would part the two spins further, or slide into another of the same symmetry. No solution's stability was tested, so one may be a saddle point, and too high. For each free atom, up to eight within 2 eV were run in every method. A d-block atom was also run from every high-spin filling of its s and d orbitals, and of their hybrids. Under about 100 eV, Hartree–Fock then made a like search of its own for the pair, and gives the lower of its two results. MP2 and CCSD(T) weren't run on that search's states. The turning point of a head-on collision with that energy in the centre-of-mass frame, by interpolating each method's energies. MP2 and CCSD(T) freeze the inner shells of heavy pairs. Hartree–Fock has no correlation, so it's also tallied apart. Pairs of noble gases missed our check against 26 curves of 14 pairs, which were fitted to the scattering of fast beams between 1954 and 1974, and mostly come from one review (Leonas, Sov. Phys. Usp. 15, 266 (1973)). At the middles of those curves, from 0.4 to 78 eV, r²SCAN's closest approach is off by a mean 5.4% (the mark was 5%, the signed mean is +3.7% and the worst 13%), CCSD(T)'s by 5.4% and the ZBL formula's by 9.7%. In its changes between pairs, of a mean 0.61 Å, r²SCAN is off by 21% (the mark was a third), with the right sign in 219 of the 222 over 0.1 Å. Other pairs are unchecked."}, {"for": ["Tc"], "about": "All-electron calculations in PySCF, spin-unrestricted, with scalar relativity (spin-free X2C), Gaussian nuclei, density fitting and no spin–orbit coupling. The basis is Dyall's uncontracted all-electron triple-zeta one, to which we added even-tempered diffuse functions, and d and f functions in its gaps. It has no counterpoise correction. Of the functionals, r²SCAN is the main one, and only ωB97M-V has a term for dispersion. At each distance r²SCAN searched the spins and the numbers of filled σ, π, δ and φ orbitals, in the like double-zeta basis, with real orbitals and the symmetry C2v. It moved one electron at a time, tried the neighbouring distances' configurations and orbitals, and tried opposite spins on the two atoms. The other methods ranked up to twelve of its configurations within 2 eV of its lowest, in that basis. Its own lowest few and each of theirs were then run in the triple-zeta basis, where each method gives its lowest. They all start from r²SCAN's orbitals, so they can miss a state that it puts higher or lacks, as where Hartree–Fock would part the two spins further, or slide into another of the same symmetry. No solution's stability was tested, so one may be a saddle point, and too high. For each free atom, up to eight within 2 eV were run in every method. A d-block atom was also run from every high-spin filling of its s and d orbitals, and of their hybrids. Under about 100 eV, Hartree–Fock then made a like search of its own for the pair, and gives the lower of its two results. MP2 and CCSD(T) weren't run on that search's states. Since r²SCAN doesn't keep Tc's d⁵s², every method, with MP2 and CCSD(T), was also run under about 15 eV from the free atoms' Hartree–Fock orbitals, with Tc in that state and any spins opposed, and gives its lowest result. The turning point of a head-on collision with that energy in the centre-of-mass frame, by interpolating each method's energies. MP2 and CCSD(T) freeze the inner shells of heavy pairs. Hartree–Fock has no correlation, so it's also tallied apart. Pairs of noble gases missed our check against 26 curves of 14 pairs, which were fitted to the scattering of fast beams between 1954 and 1974, and mostly come from one review (Leonas, Sov. Phys. Usp. 15, 266 (1973)). At the middles of those curves, from 0.4 to 78 eV, r²SCAN's closest approach is off by a mean 5.4% (the mark was 5%, the signed mean is +3.7% and the worst 13%), CCSD(T)'s by 5.4% and the ZBL formula's by 9.7%. In its changes between pairs, of a mean 0.61 Å, r²SCAN is off by 21% (the mark was a third), with the right sign in 219 of the 222 over 0.1 Å. Other pairs are unchecked."}], "members": [{"member": "H", "r²SCAN": 0.094, "LDA": 0.094, "PBE0": 0.094, "ωB97M-V": 0.094, "Hartree–Fock": 0.094, "MP2": 0.094, "CCSD(T)": 0.094}, {"member": "He", "r²SCAN": 0.146, "LDA": 0.146, "PBE0": 0.146, "ωB97M-V": 0.146, "Hartree–Fock": 0.146, "MP2": 0.146, "CCSD(T)": 0.146}, {"member": "Li", "r²SCAN": 0.181, "LDA": 0.181, "PBE0": 0.181, "ωB97M-V": 0.181, "Hartree–Fock": 0.181, "MP2": 0.181, "CCSD(T)": 0.181}, {"member": "Be", "r²SCAN": 0.209, "LDA": 0.209, "PBE0": 0.209, "ωB97M-V": 0.209, "Hartree–Fock": 0.209, "MP2": 0.209, "CCSD(T)": 0.209}, {"member": "B", "r²SCAN": 0.234, "LDA": 0.234, "PBE0": 0.234, "ωB97M-V": 0.234, "Hartree–Fock": 0.234, "MP2": 0.234, "CCSD(T)": 0.234}, {"member": "C", "r²SCAN": 0.258, "LDA": 0.257, "PBE0": 0.258, "ωB97M-V": 0.258, "Hartree–Fock": 0.258, "MP2": 0.258, "CCSD(T)": 0.258}, {"member": "N", "r²SCAN": 0.277, "LDA": 0.276, "PBE0": 0.277, "ωB97M-V": 0.277, "Hartree–Fock": 0.278, "MP2": 0.277, "CCSD(T)": 0.277}, {"member": "O", "r²SCAN": 0.292, "LDA": 0.292, "PBE0": 0.292, "ωB97M-V": 0.293, "Hartree–Fock": 0.293, "MP2": 0.293, "CCSD(T)": 0.293}, {"member": "F", "r²SCAN": 0.306, "LDA": 0.305, "PBE0": 0.306, "ωB97M-V": 0.306, "Hartree–Fock": 0.306, "MP2": 0.306, "CCSD(T)": 0.306}, {"member": "Ne", "r²SCAN": 0.318, "LDA": 0.317, "PBE0": 0.318, "ωB97M-V": 0.318, "Hartree–Fock": 0.318, "MP2": 0.318, "CCSD(T)": 0.318}, {"member": "Na", "r²SCAN": 0.327, "LDA": 0.327, "PBE0": 0.327, "ωB97M-V": 0.328, "Hartree–Fock": 0.328, "MP2": 0.328, "CCSD(T)": 0.328}, {"member": "Mg", "r²SCAN": 0.336, "LDA": 0.336, "PBE0": 0.336, "ωB97M-V": 0.337, "Hartree–Fock": 0.337, "MP2": 0.337, "CCSD(T)": 0.337}, {"member": "Al", "r²SCAN": 0.345, "LDA": 0.344, "PBE0": 0.345, "ωB97M-V": 0.345, "Hartree–Fock": 0.345, "MP2": 0.345, "CCSD(T)": 0.345}, {"member": "Si", "r²SCAN": 0.353, "LDA": 0.353, "PBE0": 0.353, "ωB97M-V": 0.353, "Hartree–Fock": 0.354, "MP2": 0.353, "CCSD(T)": 0.353}, {"member": "P", "r²SCAN": 0.363, "LDA": 0.362, "PBE0": 0.363, "ωB97M-V": 0.363, "Hartree–Fock": 0.364, "MP2": 0.363, "CCSD(T)": 0.363}, {"member": "S", "r²SCAN": 0.373, "LDA": 0.372, "PBE0": 0.373, "ωB97M-V": 0.373, "Hartree–Fock": 0.373, "MP2": 0.373, "CCSD(T)": 0.373}, {"member": "Cl", "r²SCAN": 0.383, "LDA": 0.382, "PBE0": 0.383, "ωB97M-V": 0.383, "Hartree–Fock": 0.384, "MP2": 0.383, "CCSD(T)": 0.383}, {"member": "Ar", "r²SCAN": 0.393, "LDA": 0.392, "PBE0": 0.393, "ωB97M-V": 0.394, "Hartree–Fock": 0.394, "MP2": 0.394, "CCSD(T)": 0.394}, {"member": "K", "r²SCAN": 0.401, "LDA": 0.4, "PBE0": 0.401, "ωB97M-V": 0.401, "Hartree–Fock": 0.402, "MP2": 0.401, "CCSD(T)": 0.401}, {"member": "Ca", "r²SCAN": 0.406, "LDA": 0.405, "PBE0": 0.406, "ωB97M-V": 0.406, "Hartree–Fock": 0.407, "MP2": 0.406, "CCSD(T)": 0.406}, {"member": "Sc", "r²SCAN": 0.409, "LDA": 0.408, "PBE0": 0.409, "ωB97M-V": 0.409, "Hartree–Fock": 0.41, "MP2": 0.409, "CCSD(T)": 0.409}, {"member": "Ti", "r²SCAN": 0.41, "LDA": 0.409, "PBE0": 0.41, "ωB97M-V": 0.41, "Hartree–Fock": 0.411, "MP2": 0.41, "CCSD(T)": 0.41}, {"member": "V", "r²SCAN": 0.411, "LDA": 0.41, "PBE0": 0.411, "ωB97M-V": 0.411, "Hartree–Fock": 0.412, "MP2": 0.411, "CCSD(T)": 0.411}, {"member": "Cr", "r²SCAN": 0.412, "LDA": 0.411, "PBE0": 0.412, "ωB97M-V": 0.412, "Hartree–Fock": 0.413, "MP2": 0.412, "CCSD(T)": 0.412}, {"member": "Mn", "r²SCAN": 0.414, "LDA": 0.413, "PBE0": 0.413, "ωB97M-V": 0.414, "Hartree–Fock": 0.414, "MP2": 0.413, "CCSD(T)": 0.414}, {"member": "Fe", "r²SCAN": 0.415, "LDA": 0.414, "PBE0": 0.415, "ωB97M-V": 0.415, "Hartree–Fock": 0.416, "MP2": 0.415, "CCSD(T)": 0.415}, {"member": "Co", "r²SCAN": 0.417, "LDA": 0.417, "PBE0": 0.417, "ωB97M-V": 0.418, "Hartree–Fock": 0.418, "MP2": 0.417, "CCSD(T)": 0.417}, {"member": "Ni", "r²SCAN": 0.421, "LDA": 0.42, "PBE0": 0.421, "ωB97M-V": 0.421, "Hartree–Fock": 0.421, "MP2": 0.421, "CCSD(T)": 0.421}, {"member": "Cu", "r²SCAN": 0.426, "LDA": 0.425, "PBE0": 0.426, "ωB97M-V": 0.426, "Hartree–Fock": 0.426, "MP2": 0.426, "CCSD(T)": 0.426}, {"member": "Zn", "r²SCAN": 0.433, "LDA": 0.432, "PBE0": 0.432, "ωB97M-V": 0.433, "Hartree–Fock": 0.433, "MP2": 0.433, "CCSD(T)": 0.433}, {"member": "Ga", "r²SCAN": 0.438, "LDA": 0.437, "PBE0": 0.438, "ωB97M-V": 0.438, "Hartree–Fock": 0.439, "MP2": 0.438, "CCSD(T)": 0.438}, {"member": "Ge", "r²SCAN": 0.443, "LDA": 0.442, "PBE0": 0.443, "ωB97M-V": 0.444, "Hartree–Fock": 0.444, "MP2": 0.444, "CCSD(T)": 0.444}, {"member": "As", "r²SCAN": 0.448, "LDA": 0.447, "PBE0": 0.448, "ωB97M-V": 0.448, "Hartree–Fock": 0.449, "MP2": 0.449, "CCSD(T)": 0.448}, {"member": "Se", "r²SCAN": 0.454, "LDA": 0.453, "PBE0": 0.454, "ωB97M-V": 0.454, "Hartree–Fock": 0.455, "MP2": 0.454, "CCSD(T)": 0.454}, {"member": "Br", "r²SCAN": 0.46, "LDA": 0.459, "PBE0": 0.46, "ωB97M-V": 0.46, "Hartree–Fock": 0.461, "MP2": 0.46, "CCSD(T)": 0.46}, {"member": "Kr", "r²SCAN": 0.467, "LDA": 0.466, "PBE0": 0.467, "ωB97M-V": 0.467, "Hartree–Fock": 0.468, "MP2": 0.467, "CCSD(T)": 0.467}, {"member": "Rb", "r²SCAN": 0.473, "LDA": 0.471, "PBE0": 0.472, "ωB97M-V": 0.473, "Hartree–Fock": 0.474, "MP2": 0.473, "CCSD(T)": 0.473}, {"member": "Sr", "r²SCAN": 0.477, "LDA": 0.476, "PBE0": 0.477, "ωB97M-V": 0.477, "Hartree–Fock": 0.478, "MP2": 0.478, "CCSD(T)": 0.478}, {"member": "Y", "r²SCAN": 0.481, "LDA": 0.479, "PBE0": 0.481, "ωB97M-V": 0.481, "Hartree–Fock": 0.482, "MP2": 0.481, "CCSD(T)": 0.481}, {"member": "Zr", "r²SCAN": 0.484, "LDA": 0.483, "PBE0": 0.484, "ωB97M-V": 0.484, "Hartree–Fock": 0.485, "MP2": 0.484, "CCSD(T)": 0.484}, {"member": "Nb", "r²SCAN": 0.487, "LDA": 0.485, "PBE0": 0.486, "ωB97M-V": 0.487, "Hartree–Fock": 0.488, "MP2": 0.487, "CCSD(T)": 0.487}, {"member": "Mo", "r²SCAN": 0.489, "LDA": 0.488, "PBE0": 0.489, "ωB97M-V": 0.489, "Hartree–Fock": 0.49, "MP2": 0.489, "CCSD(T)": 0.489}, {"member": "Tc", "r²SCAN": 0.491, "LDA": 0.49, "PBE0": 0.491, "ωB97M-V": 0.491, "Hartree–Fock": 0.491, "MP2": 0.491, "CCSD(T)": 0.491}, {"member": "Ru", "r²SCAN": 0.493, "LDA": 0.492, "PBE0": 0.492, "ωB97M-V": 0.493, "Hartree–Fock": 0.493, "MP2": 0.493, "CCSD(T)": 0.493}, {"member": "Rh", "r²SCAN": 0.495, "LDA": 0.494, "PBE0": 0.495, "ωB97M-V": 0.495, "Hartree–Fock": 0.495, "MP2": 0.495, "CCSD(T)": 0.495}, {"member": "Pd", "r²SCAN": 0.498, "LDA": 0.497, "PBE0": 0.498, "ωB97M-V": 0.498, "Hartree–Fock": 0.498, "MP2": 0.498, "CCSD(T)": 0.498}, {"member": "Ag", "r²SCAN": 0.502, "LDA": 0.501, "PBE0": 0.502, "ωB97M-V": 0.502, "Hartree–Fock": 0.502, "MP2": 0.502, "CCSD(T)": 0.502}, {"member": "Cd", "r²SCAN": 0.506, "LDA": 0.505, "PBE0": 0.505, "ωB97M-V": 0.506, "Hartree–Fock": 0.506, "MP2": 0.506, "CCSD(T)": 0.506}, {"member": "In", "r²SCAN": 0.508, "LDA": 0.507, "PBE0": 0.508, "ωB97M-V": 0.508, "Hartree–Fock": 0.509, "MP2": 0.508, "CCSD(T)": 0.508}, {"member": "Sn", "r²SCAN": 0.511, "LDA": 0.509, "PBE0": 0.51, "ωB97M-V": 0.511, "Hartree–Fock": 0.511, "MP2": 0.511, "CCSD(T)": 0.511}, {"member": "Sb", "r²SCAN": 0.513, "LDA": 0.512, "PBE0": 0.513, "ωB97M-V": 0.513, "Hartree–Fock": 0.514, "MP2": 0.513, "CCSD(T)": 0.513}, {"member": "Te", "r²SCAN": 0.517, "LDA": 0.515, "PBE0": 0.516, "ωB97M-V": 0.517, "Hartree–Fock": 0.518, "MP2": 0.517, "CCSD(T)": 0.517}, {"member": "I", "r²SCAN": 0.52, "LDA": 0.519, "PBE0": 0.52, "ωB97M-V": 0.521, "Hartree–Fock": 0.521, "MP2": 0.521, "CCSD(T)": 0.521}, {"member": "Xe", "r²SCAN": 0.524, "LDA": 0.523, "PBE0": 0.524, "ωB97M-V": 0.524, "Hartree–Fock": 0.526, "MP2": 0.525, "CCSD(T)": 0.525}, {"member": "Cs", "r²SCAN": 0.525, "LDA": 0.524, "PBE0": 0.525, "ωB97M-V": 0.526, "Hartree–Fock": 0.527, "MP2": 0.526, "CCSD(T)": 0.526}, {"member": "Ba", "r²SCAN": 0.525, "LDA": 0.524, "PBE0": 0.525, "ωB97M-V": 0.526, "Hartree–Fock": 0.528, "MP2": 0.527, "CCSD(T)": 0.527}, {"member": "La", "r²SCAN": 0.524, "LDA": 0.522, "PBE0": 0.524, "ωB97M-V": 0.524, "Hartree–Fock": 0.526, "MP2": 0.525, "CCSD(T)": 0.525}, {"member": "Lu", "r²SCAN": 0.52, "LDA": 0.519, "PBE0": 0.52, "ωB97M-V": 0.52, "Hartree–Fock": 0.52, "MP2": 0.519, "CCSD(T)": 0.519}, {"member": "Hf", "r²SCAN": 0.522, "LDA": 0.521, "PBE0": 0.522, "ωB97M-V": 0.522, "Hartree–Fock": 0.522, "MP2": 0.521, "CCSD(T)": 0.522}, {"member": "Ta", "r²SCAN": 0.524, "LDA": 0.523, "PBE0": 0.524, "ωB97M-V": 0.524, "Hartree–Fock": 0.525, "MP2": 0.524, "CCSD(T)": 0.524}, {"member": "W", "r²SCAN": 0.527, "LDA": 0.526, "PBE0": 0.527, "ωB97M-V": 0.527, "Hartree–Fock": 0.527, "MP2": 0.526, "CCSD(T)": 0.527}, {"member": "Re", "r²SCAN": 0.53, "LDA": 0.529, "PBE0": 0.53, "ωB97M-V": 0.53, "Hartree–Fock": 0.53, "MP2": 0.529, "CCSD(T)": 0.529}, {"member": "Os", "r²SCAN": 0.532, "LDA": 0.531, "PBE0": 0.532, "ωB97M-V": 0.532, "Hartree–Fock": 0.533, "MP2": 0.533, "CCSD(T)": 0.533}, {"member": "Ir", "r²SCAN": 0.535, "LDA": 0.534, "PBE0": 0.535, "ωB97M-V": 0.535, "Hartree–Fock": 0.536, "MP2": 0.536, "CCSD(T)": 0.536}, {"member": "Pt", "r²SCAN": 0.539, "LDA": 0.538, "PBE0": 0.539, "ωB97M-V": 0.539, "Hartree–Fock": 0.54, "MP2": 0.539, "CCSD(T)": 0.539}, {"member": "Au", "r²SCAN": 0.544, "LDA": 0.543, "PBE0": 0.543, "ωB97M-V": 0.544, "Hartree–Fock": 0.544, "MP2": 0.544, "CCSD(T)": 0.544}, {"member": "Hg", "r²SCAN": 0.548, "LDA": 0.547, "PBE0": 0.548, "ωB97M-V": 0.548, "Hartree–Fock": 0.548, "MP2": 0.548, "CCSD(T)": 0.548}, {"member": "Tl", "r²SCAN": 0.551, "LDA": 0.55, "PBE0": 0.551, "ωB97M-V": 0.551, "Hartree–Fock": 0.552}, {"member": "Pb", "r²SCAN": 0.554, "LDA": 0.552, "PBE0": 0.553, "ωB97M-V": 0.554, "Hartree–Fock": 0.554, "MP2": 0.554, "CCSD(T)": 0.554}, {"member": "Bi", "r²SCAN": 0.556, "LDA": 0.555, "PBE0": 0.556, "ωB97M-V": 0.556, "Hartree–Fock": 0.557, "MP2": 0.557, "CCSD(T)": 0.557}], "agreement": {"margin": 0.005, "all methods but Hartree–Fock": {"on_each_member's_sign": {"agree": 70, "disagree": 0}, "on_each_pair's_order": {"agree": 2308, "disagree": 0, "too_close_to_tell": 107}}, "all methods": {"on_each_member's_sign": {"agree": 70, "disagree": 0}, "on_each_pair's_order": {"agree": 2304, "disagree": 0, "too_close_to_tell": 111}}, "LDA against r²SCAN": {"on_each_member's_sign": {"agree": 70, "disagree": 0}, "on_each_pair's_order": {"agree": 2314, "disagree": 0, "too_close_to_tell": 101}, "mean_difference": -0.000957, "mean_absolute_difference_as_percent_of_the_mean_size": 0.2, "mean_absolute_difference_in_changes_between_members_as_percent_of_their_mean_size": 0.4}, "PBE0 against r²SCAN": {"on_each_member's_sign": {"agree": 70, "disagree": 0}, "on_each_pair's_order": {"agree": 2313, "disagree": 0, "too_close_to_tell": 102}, "mean_difference": -0.000143, "mean_absolute_difference_as_percent_of_the_mean_size": 0.0, "mean_absolute_difference_in_changes_between_members_as_percent_of_their_mean_size": 0.2}, "ωB97M-V against r²SCAN": {"on_each_member's_sign": {"agree": 70, "disagree": 0}, "on_each_pair's_order": {"agree": 2316, "disagree": 0, "too_close_to_tell": 99}, "mean_difference": 0.000129, "mean_absolute_difference_as_percent_of_the_mean_size": 0.0, "mean_absolute_difference_in_changes_between_members_as_percent_of_their_mean_size": 0.2}, "MP2 against r²SCAN": {"on_each_member's_sign": {"agree": 69, "disagree": 0}, "on_each_pair's_order": {"agree": 2245, "disagree": 0, "too_close_to_tell": 101}, "mean_difference": 0.000159, "mean_absolute_difference_as_percent_of_the_mean_size": 0.1, "mean_absolute_difference_in_changes_between_members_as_percent_of_their_mean_size": 0.5}, "CCSD(T) against r²SCAN": {"on_each_member's_sign": {"agree": 69, "disagree": 0}, "on_each_pair's_order": {"agree": 2247, "disagree": 0, "too_close_to_tell": 99}, "mean_difference": 0.000188, "mean_absolute_difference_as_percent_of_the_mean_size": 0.1, "mean_absolute_difference_in_changes_between_members_as_percent_of_their_mean_size": 0.4}, "Hartree–Fock against r²SCAN": {"on_each_member's_sign": {"agree": 70, "disagree": 0}, "on_each_pair's_order": {"agree": 2309, "disagree": 0, "too_close_to_tell": 106}, "mean_difference": 0.000671, "mean_absolute_difference_as_percent_of_the_mean_size": 0.2, "mean_absolute_difference_in_changes_between_members_as_percent_of_their_mean_size": 0.6}}}]}